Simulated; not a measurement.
{"formula": "Rh3Ir4", "space_group": "I4/mmm", "property": "electric field gradients and quadrupole couplings", "method": {"name": "r²SCAN", "program": "dft", "known_error": "These runs use's own PAW data, which differ from the ground state's."}, "notes": ["The gradients are for atoms at rest. Vzz is the tensor's principal value of largest size. A coupling is the size of eQVzz/h, for the isotope's tabulated quadrupole moment Q (Stone, IAEA, INDC(NDS)-0833, 2021). A site's number counts its element's sites in the structure's order.", "Spin–orbit coupling is left out, which can move the gradients at and beside Ir. In our tests it moved some heavy elements' by next to nothing, and Bi's in Bi₂Se₃ by over half."], "caution": "Some of these results are doubtful; see the notes after them.", "structure": {"cell": {"a": 2.705, "c": 26.784}, "sites": [["Rh", "2a", 0, 0, 0], ["Rh", "4e", 0, 0, 0.2861], ["Ir", "4e", 0, 0, 0.1428], ["Ir", "4e", 0, 0, 0.4277]], "relaxed_in": "r²SCAN", "starting_structure": "a calculated one from the Alexandria database"}, "values": {"sites": {"Rh1": {"Vzz_1e21_V_per_m2": -0.29, "asymmetry": 0.0}, "Rh2": {"Vzz_1e21_V_per_m2": null}, "Ir1": {"Vzz_1e21_V_per_m2": 0.15, "asymmetry": 0.0, "Vzz_axis": "along c", "isotope": "191Ir", "quadrupole_coupling_size_MHz": 2.95, "highest_NQR_line_MHz": 1.48}, "Ir2": {"Vzz_1e21_V_per_m2": 0.86, "asymmetry": 0.0, "Vzz_axis": "along c", "isotope": "191Ir", "quadrupole_coupling_size_MHz": 17.1, "highest_NQR_line_MHz": 8.53}}}, "ground_state": {"method": "r²SCAN", "program": "dft", "energy_above_hull_meV_per_atom": 9, "magnetic_order": "none"}, "notes_on_the_results": {"notes": ["In 10²¹ V/m², Vzz comes out as +0.08 (asymmetry 0.00) at Rh2. That isn't given as a value, since it changes much with the k-points.", "By Löwdin's projections in the DFT code, Ir1's d orbitals hold 7.82 electrons, and dxy + dx²−y² − (dxz + dyz)/2 − dz² is 0.00, with z along the axis of Vzz; Ir2's d orbitals hold 7.84 electrons, and dxy + dx²−y² − (dxz + dyz)/2 − dz² is 0.00, with z along the axis of Vzz. These counts move charge from anions to cations, so they compare only between sites with like neighbours, and to about 0.03 electron. A positive imbalance makes Vzz more positive, but uneven p orbitals, which aren't counted, often outweigh it.", "The gradient at Ir1 and Ir2 is less sure than the known error says.", "At Rh1, a coarser mesh of k-points may change the gradient by up to a quarter, or by 0.04 × 10²¹ V/m² where it is small."]}, "run_times": {"this_property": ["r²SCAN single point with electric field gradients (7 atoms, 3,872 k-points): 76 s on 4 vCPUs (Intel Xeon).", "r²SCAN single point with electric field gradients on a coarser k-mesh as a check (7 atoms, 2,187 k-points): 21 s on 4 vCPUs (Intel Xeon).", "r²SCAN single point (7 atoms, 900 k-points): 21 s on 4 vCPUs (AMD EPYC).", "Together these used 7.9 vCPU-minutes."]}}